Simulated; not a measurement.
{"title": "HF breaking the last Ge–Si back bond of (*Si)GeF₃, on Si₀.₅Ge₀.₅(100)-(2×1), with one H on each dimer atom (after 2 HF), at site 3", "sort": "cleavage of the last back bond", "process": "chemical etching, by neutral molecules or atoms in a vacuum, with no ions, light or solvent", "equation": "(*Si)GeF₃ + HF(g) → *SiH + GeF₄(g)", "notation": "A star marks an atom that is bound to the rest of the solid, a dot a dangling bond, and (g) one molecule or atom in the gas.", "surface": "Si₀.₅Ge₀.₅(100)-(2×1), with one H on each dimer atom. On the reacting Ge atom, F took the place of H. The surface had already been through (*Si)₂(*SiH)GeF + HF(g) → (*Si)₂GeF₂ + *SiH₂. Then came (*Si)₂GeF₂ + HF(g) → (*Si)GeF₃ + *SiH. Each earlier step gave the lowest such product that a search found, whatever its barrier.", "molecules": ["HF, hydrogen fluoride"], "series": [{"series": "A molecule breaks one of a surface atom's bonds (the etchant: HF; the surface: Si₀.₅Ge₀.₅(100)-(2×1), with one H on each dimer atom; the site: 3; the bond: to *Si (a back bond); the atom's end groups: F₃; the atom's bonds to the solid: 1; the earlier steps: 2 × HF)", "what_changes": "the proton's relay", "here": "none"}, {"series": "A molecule breaks one of a surface atom's bonds (the etchant: HF; the proton's relay: none; the atom's end groups: F₃; the atom's bonds to the solid: 1; the earlier steps: 2 × HF; the kind of bond: one to the solid)", "what_changes": "the surface and its site", "here": "Si₀.₅Ge₀.₅(100)-(2×1), with one H on each dimer atom; site 3; (*Si)GeF₃; bond to *Si (a back bond)"}, {"series": "A molecule breaks one of a surface atom's bonds (the etchant: HF; the proton's relay: none; the surface: Si₀.₅Ge₀.₅(100)-(2×1), with one H on each dimer atom; the site: 3; the atom's end groups at first: F; the kind of bond: one to the solid; the earlier steps' gas: HF)", "what_changes": "the number of earlier steps on that atom, and where an atom has unlike bonds the one that breaks", "here": "2, (*Si)GeF₃, bond to *Si (a back bond)"}], "method": {"slab": "The slab was cut from the bulk crystal, with 7 atomic layers and an H-capped back. The lowest 2 layers and their H are held. For this record DFT relaxed all but the 32 held atoms of the slab's 84 (Ge₂₈Si₂₈H₂₅F₃), in a periodic cell of 11.07 by 11.07 Å at 90° (1.22 nm²) that is 27.5 Å high.", "dft": "Plane-wave PAW DFT, with a cutoff of 570 eV (around which the plane waves fade out), a 2×2 mesh of k-points shifted from Γ by 0.5 and 0.5 of a step, Gaussian smearing of 0.01 eV and a dipole correction. Each gas is one molecule in a box, at the same cutoff. Structures were converged on r²SCAN+rVV10's own forces, to 0.03 eV/Å unless a doubt says otherwise, by our optimiser, in which a learned potential only chooses the next point. Each energy is then a single point with a search for lower electronic states, magnetic ones included. The values in HSE06-D3(BJ), rev-vdW-DF2, RPBE and ωB97M-V are such single points on r²SCAN+rVV10's structures, and not those methods' own minima or saddles. RPBE has no dispersion term, so can put a state that dispersion binds, as it does a large adsorbed molecule, far too high.", "search": "Paths were searched with the potential PET-MAD (PET-MAD-S 1.6, learned from r²SCAN without spin), with D3(BJ) added. From 1 choice of reacting atoms it relaxed 96 poses with the bonds half made, tried to climb from 2 of them to saddles, and drove the bonds from 10 other starts, and found 8 paths, repeats included. 5 of the lowest paths were then tried in DFT. The record gives one that runs downhill from the gas if there is one, and otherwise the lowest, preferring those without side reactions. Each saddle has a negative curvature in DFT, and was followed down on both sides. A lower path, or another reaction altogether, may exist. Any barrier between the gas and the path's start wasn't searched for in DFT. Beside those counts, a second search from 22 new starts, with another learned potential, offered DFT two further paths. The lowest product was also sought by a second search, from new starts.", "clusters": "A value “on a cluster” is the slab's in ωB97M-V, plus the named method's less ωB97M-V's on H10F4Ge3Si2, which is cut from each structure around the reacting atoms, with H on its 8 cut bonds. A gas is its own cluster. Those runs are the DFT code's, all-electron and scalar-relativistic, with the functionals in x2c-TZVPPall with added diffuse functions, and with no counterpoise correction. CCSD(T) is on restricted Hartree–Fock orbitals, with a frozen core and frozen natural orbitals, in x2c-TZVPPall, and MP2 adds the step to x2c-QZVPPall with diffuse functions, without extrapolating. Whatever the cluster leaves out, such as most of a molecule's binding by dispersion, stays the hybrid's. As a test of the cut, the change from r²SCAN+rVV10 to ωB97M-V in the barrier differs by 0.02 eV between cluster and slab, or 1% of that value.", "zero_point_terms": "They are harmonic, from the vibrations of 11 atoms at and around the reacting bonds, with all the others held.", "warnings": "The optimiser's points go through the program's interface for dynamics, which can warn of a trajectory's energy whenever the search jumps to an unrelated structure. A real change of electronic state at a given structure shows against its single point, and is then listed as a doubt."}, "known_errors": ["Where 17 saddles from the same search were set against experiments, mostly for small molecules on silicon and metals, r²SCAN+rVV10's energy from the gas was off by 0.38 eV on average (70% of their mean size), and too low in 16. Against seven measured activation energies of eliminations from silanes, halodisilanes and germanes in the gas, r²SCAN+rVV10 with zero-point terms was off by 0.18 eV on average (8%), and missed our mark on the changes between like reactions (0.28 eV off, or about 100% of their mean size). On those molecules ωB97M-V (7%) and CCSD(T) (5%) met our marks. The highest step of one atom's removal didn't predict the measured activation energies of eight whole etches of Si and SiO₂, and missed our mark. Three of those, all by halogens or their atoms, had a stage for which no path to a stable product was found, and the other five were off by 0.8 eV on average (about 80%).", "In a random 44 steps with a whole barrier, a harder search from another seed moved that by a mean 0.04 eV (3%), and lowered no highest saddle by over 0.05 eV, but in two it found only a barrier 0.3 or 0.5 eV (5 or 48%) higher. Of eight with a partial or stray path, it lowered one by 1.05 eV (75% of those barriers' mean). Of 11 with no barrier, it gave a saddle in one. ", "Energies are electronic ones, extrapolated to no smearing, with no zero-point, thermal or entropy terms and no spin–orbit coupling. They hold for this slab and coverage, and the slab's size wasn't varied for this case.", "A surface that earlier steps prepared may not be in its lowest form. ", "The earlier steps leave the group in a pit, where its neighbours' new atoms can press on it, and its leaving relieves that strain. "], "doubts": ["The alloy is one random arrangement, with each layer half Ge and every dimer Si–Ge, whereas Ge gathers at a real face.", "Some of these results are doubtful; see the notes after them."], "reacting_bonds": {"mechanism_searched": "The reacting Ge atom gains F, and the Si atom from which it parts gains H.", "site_and_mechanism": "directly", "bonds_to_form": ["Ge50–F85", "Si47–H86"], "bonds_to_break": ["F85–H86", "Ge50–Si47"]}, "outcome": "One saddle was found on the path.", "values": [{"quantity": "barrier", "definition": "The energy of the saddle less that of the adsorbed complex. The path itself starts 0.13 eV above the latter, and no barrier between those two was calculated.", "eV": {"r²SCAN+rVV10": 2.0, "CCSD(T) on a cluster": 2.42, "HSE06-D3(BJ)": 2.21, "rev-vdW-DF2": 1.99, "RPBE": 2.06, "ωB97M-V": 2.33}, "agreement": "The slab's 4 methods with dispersion span 0.34 eV, or 17% of r²SCAN+rVV10's value.", "zero_point_term_to_add_eV": {"r²SCAN+rVV10": -0.16}}, {"quantity": "saddle's energy from the gas", "definition": "The energy of the saddle less that of the reactants apart. It's negative where the saddle lies below the gas's level.", "eV": {"r²SCAN+rVV10": 1.58, "CCSD(T) on a cluster": 2.07, "HSE06-D3(BJ)": 1.87, "rev-vdW-DF2": 1.63, "RPBE": 1.97, "ωB97M-V": 1.94}, "agreement": "The slab's 4 methods with dispersion agree on the sign, and span 0.36 eV, or 23% of r²SCAN+rVV10's value. RPBE, without dispersion, has the same sign as r²SCAN+rVV10.", "zero_point_term_to_add_eV": {"r²SCAN+rVV10": -0.08}}, {"quantity": "reverse barrier", "definition": "The energy of the saddle less that of the path's end.", "eV": {"r²SCAN+rVV10": 1.68, "CCSD(T) on a cluster": 2.21, "HSE06-D3(BJ)": 1.83, "rev-vdW-DF2": 1.54, "RPBE": 1.92, "ωB97M-V": 2.02}, "agreement": "The slab's 4 methods with dispersion span 0.48 eV, or 29% of r²SCAN+rVV10's value.", "zero_point_term_to_add_eV": {"r²SCAN+rVV10": -0.11}}, {"quantity": "adsorption energy", "definition": "The energy of the adsorbed complex less that of the reactants apart. It's negative where the gas binds, before it reacts. Only places near the reacting sites were searched.", "eV": {"r²SCAN+rVV10": -0.42, "CCSD(T) on a cluster": -0.35, "HSE06-D3(BJ)": -0.34, "rev-vdW-DF2": -0.36, "RPBE": -0.09, "ωB97M-V": -0.38}, "agreement": "The slab's 4 methods with dispersion agree on the sign, and span 0.08 eV, or 19% of r²SCAN+rVV10's value. RPBE, without dispersion, has the same sign as r²SCAN+rVV10.", "zero_point_term_to_add_eV": {"r²SCAN+rVV10": 0.08}}, {"quantity": "reaction energy", "definition": "The energy of the products apart less that of the reactants apart. It's negative where the step releases energy. The surface after was relaxed from this path's end, and may not be in its lowest form.", "eV": {"r²SCAN+rVV10": 0.25, "CCSD(T) on a cluster": 0.19, "HSE06-D3(BJ)": 0.39, "rev-vdW-DF2": 0.36, "RPBE": -0.22, "ωB97M-V": 0.28}, "agreement": "The slab's 4 methods with dispersion agree on the sign, and span 0.14 eV, or 56% of r²SCAN+rVV10's value. RPBE, without dispersion, has the opposite sign to r²SCAN+rVV10.", "zero_point_term_to_add_eV": {"r²SCAN+rVV10": 0.01}}, {"quantity": "reaction energy before anything leaves", "definition": "The energy of the path's end less that of the reactants apart.", "eV": {"r²SCAN+rVV10": -0.1, "CCSD(T) on a cluster": -0.14, "HSE06-D3(BJ)": 0.04, "rev-vdW-DF2": 0.09, "RPBE": 0.05, "ωB97M-V": -0.07}, "agreement": "The slab's 4 methods with dispersion disagree on the sign, and span 0.19 eV. RPBE, without dispersion, has the opposite sign to r²SCAN+rVV10.", "zero_point_term_to_add_eV": {"r²SCAN+rVV10": 0.02}}, {"quantity": "desorption energy of what leaves", "definition": "The energy of the products apart less that of the path's end. It includes the surface's relaxation afterwards, and no barrier to it was searched for.", "eV": {"r²SCAN+rVV10": 0.35, "CCSD(T) on a cluster": 0.33, "HSE06-D3(BJ)": 0.35, "rev-vdW-DF2": 0.27, "RPBE": -0.26, "ωB97M-V": 0.36}, "agreement": "The slab's 4 methods with dispersion agree on the sign, and span 0.09 eV, or 26% of r²SCAN+rVV10's value. RPBE, without dispersion, has the opposite sign to r²SCAN+rVV10.", "zero_point_term_to_add_eV": {"r²SCAN+rVV10": -0.02}}], "rate_constants": {"about": "log₁₀ of rates in s⁻¹ over one saddle at one site, by harmonic transition-state theory. Each takes its method's energies, and r²SCAN+rVV10's quantum vibrations of the atoms that the zero-point terms cover, with those under 50 cm⁻¹ raised to that. The spread is that of the methods with dispersion. It isn't the whole error, since tunnelling, other paths, anharmonic motion and the other atoms' entropy are left out. None is given where a barrier is too low for the theory, or from a molecule that the method binds by under 3kT. They haven't been checked against measurements, and aren't rates of growth or etching.", "tables": [{"of": "From the gas over the saddle. It's for a free site and an ideal gas at 1 Torr, and holds while adsorbed molecules mostly desorb again. None is given where they would mostly fill the site.", "rates": [{"celsius": 25, "log10_per_second": {"r²SCAN+rVV10": -22.5, "CCSD(T) on a cluster": -30.8, "HSE06-D3(BJ)": -27.5, "rev-vdW-DF2": -23.3, "RPBE": -29.1, "ωB97M-V": -28.7}, "spread_in_decades": 8.3}, {"celsius": 250, "log10_per_second": {"r²SCAN+rVV10": -11.8, "CCSD(T) on a cluster": -16.5, "HSE06-D3(BJ)": -14.6, "rev-vdW-DF2": -12.2, "RPBE": -15.5, "ωB97M-V": -15.3}, "spread_in_decades": 4.7}, {"celsius": 600, "log10_per_second": {"r²SCAN+rVV10": -5.9, "CCSD(T) on a cluster": -8.7, "HSE06-D3(BJ)": -7.6, "rev-vdW-DF2": -6.2, "RPBE": -8.2, "ωB97M-V": -8.0}, "spread_in_decades": 2.8}]}, {"of": "From the adsorbed complex over the saddle. The molecule can desorb instead, so this doesn't rank gases by how readily they react.", "rates": [{"celsius": 25, "log10_per_second": {"r²SCAN+rVV10": -19.3, "CCSD(T) on a cluster": -26.4, "HSE06-D3(BJ)": -22.9, "rev-vdW-DF2": -19.1, "RPBE": null, "ωB97M-V": -24.8}, "spread_in_decades": 7.3}, {"celsius": 250, "log10_per_second": {"r²SCAN+rVV10": -5.8, "CCSD(T) on a cluster": -9.9, "HSE06-D3(BJ)": -7.9, "rev-vdW-DF2": -5.7, "RPBE": null, "ωB97M-V": -9.0}, "spread_in_decades": 4.2}, {"celsius": 600, "log10_per_second": {"r²SCAN+rVV10": 1.3, "CCSD(T) on a cluster": -1.1, "HSE06-D3(BJ)": 0.1, "rev-vdW-DF2": 1.4, "RPBE": null, "ωB97M-V": -0.6}, "spread_in_decades": 2.5}]}, {"of": "Backwards from the path's end over the saddle. The molecule can desorb instead, so this doesn't rank gases by how readily they react.", "rates": [{"celsius": 25, "log10_per_second": {"r²SCAN+rVV10": -14.7, "CCSD(T) on a cluster": -23.7, "HSE06-D3(BJ)": -17.2, "rev-vdW-DF2": -12.3, "RPBE": null, "ωB97M-V": -20.4}, "spread_in_decades": 11.4}, {"celsius": 250, "log10_per_second": {"r²SCAN+rVV10": -3.1, "CCSD(T) on a cluster": -8.2, "HSE06-D3(BJ)": -4.6, "rev-vdW-DF2": -1.7, "RPBE": null, "ωB97M-V": -6.4}, "spread_in_decades": 6.5}, {"celsius": 600, "log10_per_second": {"r²SCAN+rVV10": 3.1, "CCSD(T) on a cluster": 0.0, "HSE06-D3(BJ)": 2.2, "rev-vdW-DF2": 3.9, "RPBE": null, "ωB97M-V": 1.2}, "spread_in_decades": 3.9}]}]}, "notes": ["A separate search over sites and conformers found no product of this equation alone that lies more than 0.05 eV below this path's."], "states": {"about": "All of these are r²SCAN+rVV10's, unless a key names another method. An atom's number is its place in the cell, and a bonded neighbour is any atom within about 1.3 times the sum of the covalent radii, which at a saddle can be a mere contact. Energies count from the surface before the step, with any arriving gas far away. An imaginary wavenumber is from DFT's curvature along a direction that the optimiser's model gave, so its size is a lower limit. Stiff vibrations are the harmonic ones above 1300 cm⁻¹, of the atoms around the reacting bonds alone. Bader's charges are left out where their basins were doubtful, and on a slab with covalent bonds between like atoms, where their signs can mislead. Löwdin's are on another scale, and are too positive by the electrons that their orbitals miss, as their mean shows. A slab's gap and edges are those of the whole thin slab at its k-points, surface states and underside included, so they aren't the material's own. Those points omit Γ, so they can overstate even the slab's gap, and serve only to compare states. Where a molecule has no bound empty level, its LUMO is a state of its box. The dipole is the whole cell's, and is positive where its positive end is on top.", "in_order": [{"state": "the surface before the step", "is": "a minimum", "lengths_Å": {"Ge50–Si47": 2.39}, "stiff_vibrations_per_cm": [2181], "bonded_neighbours_Å": {"Si47": "Si55 2.35, Ge50 2.39, Ge38 2.40, Ge39 2.40", "Ge50": "F81 1.72, F80 1.74, F83 1.74, Si47 2.39"}, "loewdin_charges_e": {"Si47": 0.04, "Ge50": 1.43, "mean of all atoms": 0.03}, "gap_eV": {"r²SCAN+rVV10": 1.78, "HSE06-D3(BJ)": 2.18}, "band_edges_from_the_vacuum_eV": {"r²SCAN+rVV10": {"highest_filled": -5.62, "lowest_empty": -3.84}, "HSE06-D3(BJ)": {"highest_filled": -5.84, "lowest_empty": -3.66}}, "dipole_e_Å": -0.37}, {"state": "the arriving gas", "is": "a molecule of HF", "lengths_Å": {"F85–H86": 0.92}, "stiff_vibrations_per_cm": [4095], "bonded_neighbours_Å": {"F85": "H86 0.92", "H86": "F85 0.92"}, "loewdin_charges_e": {"F85": -0.46, "H86": 0.53, "mean of all atoms": 0.04}, "homo_lumo_gap_eV": {"r²SCAN+rVV10": 9.73, "HSE06-D3(BJ)": 10.74}}, {"state": "the adsorbed complex", "is": "a minimum off the path, the lowest that was found with the gas whole, which may lie at another site", "energy_eV": -0.42, "lengths_Å": {"F85–H86": 0.94, "H86–F81": 1.64, "F85–F81": 2.56}, "stiff_vibrations_per_cm": [2191, 3679], "bonded_neighbours_Å": {"F81": "Ge50 1.76", "F85": "H86 0.94", "H86": "F85 0.94"}, "loewdin_charges_e": {"F81": -0.46, "F85": -0.48, "H86": 0.49, "mean of all atoms": 0.03}, "gap_eV": {"r²SCAN+rVV10": 1.77, "HSE06-D3(BJ)": 2.17}, "dipole_e_Å": -0.41}, {"state": "the path's start", "is": "a minimum", "energy_eV": -0.29, "lengths_Å": {"Ge50–F85": 3.69, "Si47–H86": 4.58, "F85–H86": 0.94, "Ge50–Si47": 2.42}}, {"state": "the saddle", "is": "a saddle", "energy_eV": 1.58, "lengths_Å": {"Ge50–F85": 1.99, "Si47–H86": 1.75, "F85–H86": 1.34, "Ge50–Si47": 2.68}, "angles_deg": {"H86–F85–Ge50": 63, "Si47–Ge50–F85": 81, "F85–H86–Si47": 168, "Ge50–Si47–H86": 43}, "imaginary_wavenumber_per_cm": 1004, "stiff_vibrations_per_cm": [2203], "bonded_neighbours_Å": {"Si47": "H86 1.75, Si55 2.35, Ge38 2.40, Ge39 2.43, Ge50 2.68", "Ge50": "F80 1.71, F83 1.71, F81 1.76, F85 1.99, H86 1.83, Si47 2.68", "F85": "Ge50 1.99", "H86": "Si47 1.75, Ge50 1.83"}, "loewdin_charges_e": {"Si47": 0.06, "Ge50": 1.65, "F85": -0.48, "H86": 0.2, "mean of all atoms": 0.03}, "gap_eV": {"r²SCAN+rVV10": 1.72, "HSE06-D3(BJ)": 2.17}, "dipole_e_Å": -0.44}, {"state": "the path's end", "is": "a minimum", "energy_eV": -0.1, "lengths_Å": {"Ge50–F85": 1.69, "Si47–H86": 1.49, "F85–H86": 2.96, "Ge50–Si47": 4.05}, "stiff_vibrations_per_cm": [2162, 2171], "bonded_neighbours_Å": {"Si47": "H86 1.49, Si55 2.34, Ge38 2.38, Ge39 2.40", "Ge50": "F83 1.69, F81 1.69, F85 1.69, F80 1.69", "F85": "Ge50 1.69", "H86": "Si47 1.49"}, "loewdin_charges_e": {"Si47": 0.19, "Ge50": 2.0, "F85": -0.45, "H86": -0.09, "mean of all atoms": 0.03}, "gap_eV": {"r²SCAN+rVV10": 1.8, "HSE06-D3(BJ)": 2.21}, "dipole_e_Å": -0.02}, {"state": "the surface after the step", "is": "a minimum", "lengths_Å": {"Si47–H86": 1.49}, "stiff_vibrations_per_cm": [2161, 2195], "bonded_neighbours_Å": {"Si47": "H86 1.49, Si55 2.33, Ge38 2.38, Ge39 2.39", "H86": "Si47 1.49"}, "loewdin_charges_e": {"Si47": 0.18, "H86": -0.06, "mean of all atoms": 0.03}, "gap_eV": {"r²SCAN+rVV10": 1.8, "HSE06-D3(BJ)": 2.21}, "band_edges_from_the_vacuum_eV": {"r²SCAN+rVV10": {"highest_filled": -5.07, "lowest_empty": -3.27}, "HSE06-D3(BJ)": {"highest_filled": -5.29, "lowest_empty": -3.08}}, "dipole_e_Å": 0.01}, {"state": "the leaving gas", "is": "a molecule of GeF₄", "lengths_Å": {"Ge50–F85": 1.69}, "bonded_neighbours_Å": {"Ge50": "F83 1.69, F80 1.69, F81 1.69, F85 1.69", "F85": "Ge50 1.69"}, "loewdin_charges_e": {"Ge50": 2.04, "F85": -0.45, "mean of all atoms": 0.05}, "homo_lumo_gap_eV": {"r²SCAN+rVV10": 8.29, "HSE06-D3(BJ)": 9.84}}]}, "structures": {"about": "Positions in Å of the reacting groups and the atoms that hold them, with the vacuum along +z. The minima and saddles are r²SCAN+rVV10's. The slab is periodic in its plane, so two bonded atoms may be printed a cell apart.", "the path's start": "Ge38 11.04 8.25 12.46; Ge39 8.31 11.07 12.66; Si47 9.90 9.75 13.93; Ge50 9.09 8.63 15.91; Si55 11.70 10.71 15.07; F80 7.68 9.42 16.61; F81 10.25 8.84 17.18; F83 8.70 6.97 16.24; F85 5.44 8.26 16.24; H86 6.24 8.70 16.47", "the saddle": "Ge38 10.97 8.25 12.49; Ge39 8.31 11.16 12.59; Si47 9.85 9.82 13.91; Ge50 8.88 9.09 16.30; Si55 11.68 10.72 15.08; F80 8.82 10.48 17.30; F81 10.49 8.51 16.67; F83 8.04 7.80 17.04; F85 7.18 9.64 15.41; H86 8.28 9.63 14.65", "the path's end": "Ge38 11.01 8.29 12.43; Ge39 8.34 11.10 12.62; Si47 9.83 9.74 13.92; Ge50 7.79 9.71 17.41; Si55 11.64 10.65 15.08; F80 8.25 11.08 16.53; F81 9.15 8.75 17.70; F83 7.15 10.21 18.89; F85 6.62 8.81 16.59; H86 9.05 8.93 14.90"}, "notes_on_the_results": {"doubts": ["Another proposed path, which might be lower, came to nothing in DFT. The path has a hump, beyond which no minimum was found.", "DFT also followed a path whose top lies 0.12 eV lower. It was passed over for a side reaction or for its product, so there may be an easier way."]}, "run_times": ["r²SCAN+rVV10 relaxation, with the learned potential PET-MAD choosing the steps, 16 runs (80 to 86 atoms): 30 to 171 s each on 16 vCPUs (AMD EPYC, Intel Xeon).", "r²SCAN+rVV10 single point, with a search for lower electronic states, 19 runs (80 to 86 atoms): 60 to 180 s each on 16 vCPUs (AMD EPYC, Intel Xeon, Intel Xeon 6975P-C).", "search for the lowest product with the learned potential PET-MAD and D3(BJ), 3 runs (82 to 86 atoms): 79 to 293 s each on 16 vCPUs (AMD EPYC, Intel Xeon).", "r²SCAN+rVV10 relaxation of a molecule in the DFT code, with the learned potential PET-MAD choosing the steps, 3 runs (2 to 5 atoms): 11 to 26 s each on 8 vCPUs (AMD EPYC).", "r²SCAN+rVV10 single point of a molecule in the DFT code, with a search for lower electronic states, 3 runs (2 to 5 atoms): 15 to 41 s each on 8 vCPUs (AMD EPYC, Intel Xeon).", "relaxations with the learned potential PET-MAD and D3(BJ) (84 atoms): 253 s on 8 vCPUs (Intel Xeon).", "search for the step's paths with the learned potential PET-MAD and D3(BJ) (86 atoms): 1,579 s on 16 vCPUs (Intel Xeon).", "starts for a second search with the learned potential PET-MAD and D3(BJ) (86 atoms): 311 s on 8 vCPUs (AMD EPYC).", "searches for saddles and their ends with a learned potential, and not DFT (86 atoms): 16 s on one shared H100.", "single points on a second search's paths with the learned potential PET-MAD and D3(BJ) (86 atoms): 73 s on 4 vCPUs (Intel Xeon).", "r²SCAN+rVV10 search for saddles and their ends in the DFT code, with the learned potential PET-MAD choosing the steps (86 atoms): 5,003 s on 16 vCPUs (Intel Xeon).", "first guesses at the step's saddles with the learned potential PET-MAD and D3(BJ) (86 atoms): 174 s on 16 vCPUs (Intel Xeon).", "relaxations with a learned potential, and not DFT (81 atoms): 12 s on one shared H100.", "checks of the proposed structures with the learned potential PET-MAD and D3(BJ) (86 atoms): 23 s on 8 vCPUs (AMD EPYC).", "rev-vdW-DF2 single point of a molecule in the DFT code, with a search for lower electronic states, 2 runs (2 to 5 atoms): 9 to 19 s each on 8 vCPUs (AMD EPYC, Intel Xeon).", "RPBE single point of a molecule in the DFT code, with a search for lower electronic states, 2 runs (2 to 5 atoms): 6 to 11 s each on 8 vCPUs (AMD EPYC).", "HSE06-D3(BJ) single point of a molecule in the DFT code, with a search for lower electronic states, 2 runs (2 to 5 atoms): 12 to 15 s each on 8 vCPUs (AMD EPYC).", "ωB97M-V single point of a molecule in the DFT code, with a search for lower electronic states, 2 runs (2 to 5 atoms): 30 to 44 s each on 8 vCPUs (AMD EPYC).", "rev-vdW-DF2 single point, with a search for lower electronic states (84 atoms): 56 s on 16 vCPUs (AMD EPYC).", "RPBE single point, with a search for lower electronic states (84 atoms): 89 s on 16 vCPUs (AMD EPYC).", "HSE06-D3(BJ) single point, with a search for lower electronic states (84 atoms): 25 s on one H200.", "ωB97M-V single point, with a search for lower electronic states (84 atoms): 59 s on one H200.", "rev-vdW-DF2 single points on 4 structures in the DFT code, with a search for lower electronic states (86 atoms): 229 s on 16 vCPUs (AMD EPYC).", "RPBE single points on 4 structures in the DFT code, with a search for lower electronic states (86 atoms): 423 s on 16 vCPUs (Intel Xeon).", "HSE06-D3(BJ) single points on 4 structures in the DFT code, with a search for lower electronic states (86 atoms): 69 s on one H200.", "ωB97M-V single points on 4 structures in the DFT code, with a search for lower electronic states (86 atoms): 227 s on one H200.", "r²SCAN+rVV10 force constants by finite differences in the DFT code, 5 runs (81 to 86 atoms): 364 to 1,676 s each on 16 vCPUs (AMD EPYC, Intel Xeon).", "r²SCAN+rVV10 force constants by finite differences in the DFT code, 2 runs (2 to 5 atoms): 25 to 125 s each on 8 vCPUs (AMD EPYC, Intel Xeon).", "single points of a molecule or a capped cluster in HSE06-D3(BJ), ωB97M-V, r²SCAN+rVV10, in a triple-zeta basis, in the DFT code, 7 runs (2 to 19 atoms): 3 to 28 s each on 8 vCPUs (AMD EPYC, Intel Xeon).", "CCSD(T) of a molecule or a capped cluster in a triple-zeta basis, with MP2 in a quadruple-zeta one, in the DFT code, 4 runs (17 to 19 atoms): 39 to 64 s each on 32 vCPUs (AMD EPYC, Intel Xeon).", "CCSD(T) of a molecule or a capped cluster in a triple-zeta basis, with MP2 in a quadruple-zeta one, in the DFT code, 2 runs (2 to 5 atoms): 4 to 24 s each on 8 vCPUs (AMD EPYC).", "CCSD(T) of a molecule or a capped cluster in a triple-zeta basis, with MP2 in a quadruple-zeta one, in the DFT code (14 atoms): 31 s on 16 vCPUs (AMD EPYC)."]}